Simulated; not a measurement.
{"formula": "Sr2HgSbP", "space_group": "Cmc2_1", "property": "relaxed structure and formation energy", "method": {"name": "r²SCAN+rVV10", "program": "our DFT code"}, "notes": ["A learned potential took the relaxation's first steps, and DFT finished it. No distortion of lower symmetry was looked for, except any that an order of spins or orbitals brings, so the crystal may be unstable against one.", "The values with spin–orbit coupling rest on a further run, with no atom moved. All the others leave it out. In our tests on six compounds, our DFT code and VASP differed by 0.01 eV per atom on average in the coupling's effect on the formation energy.", "The hull is built from a list of measured and predicted phases of these elements, in the same method. Most of those were relaxed by a learned potential and then loosely by DFT, which in a few left the potential's cell as it was.", "A label such as Sr1 counts that element's sites, in the structure's order.", "Our list of phases has no other structure of this formula, so none was compared.", "Its two gaps alone don't show whether spin–orbit coupling has inverted the bands."], "caution": "Some of these results are doubtful; see the notes after them.", "structure": {"cell": {"a": 4.528, "b": 16.586, "c": 7.892}, "sites": [["Sr", "4a", 0, 0.0339, 0], ["Sr", "4a", 0, 0.2226, 0.3896], ["Hg", "4a", 0, 0.4055, 0.1689], ["Sb", "4a", 0, 0.422, 0.7904], ["P", "4a", 0, 0.1701, 0.7558]], "relaxed_in": "r²SCAN+rVV10", "before_relaxation": {"source": "a calculated one from the Open Quantum Materials Database", "space_group": "Cmc2_1", "cell": {"a": 4.567, "b": 16.774, "c": 7.993}, "sites": [["Sr", "4a", 0, 0.0354, 0], ["Sr", "4a", 0, 0.2215, 0.3943], ["Hg", "4a", 0, 0.4046, 0.1708], ["Sb", "4a", 0, 0.4225, 0.7924], ["P", "4a", 0, 0.1722, 0.7595]]}}, "values": {"formation_energy_eV_per_atom": -0.988, "energy_above_hull_meV_per_atom": 4, "cohesive_energy_eV_per_atom": 3.18, "band_gap_eV": 0.22, "gap_is_direct": true, "least_direct_gap_eV": 0.22, "density_g_per_cm3": 5.92, "volume_Å3_per_atom": 29.63, "magnetic_order": "none", "formation_energy_with_spin_orbit_eV_per_atom": -1.003, "band_gap_with_spin_orbit_eV": 0.21, "least_direct_gap_with_spin_orbit_eV": 0.21, "dimensions_of_bonding": 3, "is_polar": true, "nearest_neighbours_Å": {"Hg–P": 2.68, "Sr–P": 2.97, "Hg–Sb": 3.0}, "neighbours": {"Sr1": "1 P at 2.97 Å, 4 Sb (2 at 3.30 and 2 at 3.36 Å) and 2 Hg at 3.38 Å", "Sr2": "3 P (1 at 3.02 and 2 at 3.07 Å) and 2 Sb at 3.39 Å [SrP₃, with angles of 95 and 120°]", "Hg": "2 P at 2.68 Å (115° apart), 2 Sb at 3.00 and 3.02 Å and 2 Sr at 3.38 Å", "Sb": "2 Hg at 3.00 and 3.02 Å and 6 Sr (2 at 3.30, 2 at 3.36 and 2 at 3.39 Å)", "P": "2 Hg at 2.68 Å (115° apart) and 4 Sr (1 at 2.97, 1 at 3.02 and 2 at 3.07 Å)"}, "lowest_mixture_of_other_formulas": [{"formula": "Sr2HgSb2", "space_group": "Pbcm", "share_of_atoms": 0.333, "formation_energy_eV_per_atom": -0.97, "structure_is_from": "Alexandria"}, {"formula": "Sr3Hg4Sb2", "space_group": "C2/m", "share_of_atoms": 0.3, "formation_energy_eV_per_atom": -0.766, "structure_is_from": "Alexandria"}, {"formula": "Sr3P4", "space_group": "Fdd2", "share_of_atoms": 0.233, "formation_energy_eV_per_atom": -1.16, "structure_is_from": "the Materials Project"}, {"formula": "SrP", "space_group": "P-62m", "share_of_atoms": 0.133, "formation_energy_eV_per_atom": -1.258, "structure_is_from": "the Materials Project"}], "energy_above_that_mixture_meV_per_atom": 4}, "notes_on_the_results": {"notes": ["With a gap as narrow as this crystal's, r²SCAN+rVV10 can put the wrong valley lowest, as it does in Ge.", "Through its 1 P, Sr1 shares corners with 3 Sr (Sr–P–Sr 103 to 147°). Through its 3 P, Sr2 shares corners with 9 Sr (Sr–P–Sr 95 to 147°). That count leaves out Hg and Sb.", "The formation energy is relative to fcc Sr (ferromagnetic in r²SCAN+rVV10, unlike the real metal; the moments lower that metal by about 8 meV per Sr atom), solid Hg, rhombohedral Sb and black P (measured enthalpies usually start from red P or else from white P, which lies higher).", "No moments survive from a start with parallel spins.", "The band gap is direct, at Γ.", "In r²SCAN+rVV10, a gap as narrow as this crystal's is often half the real one, or less."], "on_the_method": {"known_error": "On compounds with a large volume per atom in our tests, it missed measured formation enthalpies by 0.06 eV per atom and volumes by 1.7% on average. Its competing phases and elements may have used any of our builds. Put on one zero, their energies agreed within 0.13 meV per atom in nine of ten, but about one magnetic run in fifty ended in another state."}}, "run_times": {"relaxation_and_ground_state": ["The learned potential PET-MAD, first guess at the structure, which DFT may not use (10 atoms): 22 s on 4 vCPUs (AMD EPYC).", "Our DFT code, r²SCAN+rVV10 single point, 6 runs (10 atoms): from 13 s (48 k-points, light settings) to 43 s (192 k-points) on 4 vCPUs (Intel Xeon), summing to 2.7 min.", "Our DFT code, r²SCAN+rVV10 relaxation (10 atoms, 60 k-points, 6 steps): 11 s on 16 vCPUs (Intel Xeon).", "Our DFT code, r²SCAN+rVV10 single point with band energies (10 atoms, 80 k-points, bands at 83 k-points): 20 s on 16 vCPUs (Intel Xeon).", "Our DFT code, r²SCAN+rVV10 single point with band energies, 2 runs (10 atoms, 80 k-points): 30 s (bands at 9 k-points) and 32 s (bands at 7 k-points) on 4 vCPUs (Intel Xeon).", "Our DFT code, r²SCAN+rVV10+SOC single point with band energies, 2 runs (10 atoms, 48 k-points): 20 s (bands at 10 k-points) and 42 s (with a search for the band edges over many further k-points) on 16 vCPUs (Intel Xeon).", "Together these used 41 vCPU-minutes."]}}